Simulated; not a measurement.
{"formula": "RbPbInCl4", "space_group": "I4mm", "property": "band gap", "method": {"name": "HSE06, without phonons or spin–orbit coupling, but for the values that name the coupling", "program": "dft", "known_error": "In our tests on ten halides of Tl or Pb, HSE06 without spin–orbit coupling missed the measured gap by 0.3 eV on average, either way."}, "notes": ["The change that spin–orbit coupling makes to the gap is from HSE06 made self-consistent with it.", "If this is a halide perovskite, its gap with the coupling is far too narrow: in our tests by 0.5 eV with germanium, and in static cubic cells by 1.1 to 2.1 with tin and 1.5 with lead.", "Coordinates of k are in the reciprocal axes of the conventional cell."], "structure": {"cell": {"a": 5.571, "c": 16.135}, "sites": [["Rb", "2a", 0, 0, 0], ["Pb", "2a", 0, 0, 0.3644], ["In", "2a", 0, 0, 0.7174], ["Cl", "2a", 0, 0, 0.195], ["Cl", "2a", 0, 0, 0.5534], ["Cl", "4b", 0, 0.5, 0.3814]], "relaxed_in": "r²SCAN+rVV10", "starting_structure": "a calculated one from the Alexandria database"}, "values": {"band_gap_eV": 3.38, "gap_type": "direct", "valence_top_at": "zone-boundary point k = (0.5, 0.5, 0)", "conduction_bottom_at": "zone-boundary point k = (0.5, 0.5, 0)", "least_direct_gap_eV": 3.38, "band_gap_with_spin_orbit_eV": 2.45, "least_direct_gap_with_spin_orbit_eV": 2.45}, "ground_state": {"method": "r²SCAN+rVV10", "program": "dft", "energy_above_hull_meV_per_atom": 127, "band_gap_eV": 2.91, "band_gap_with_spin_orbit_eV": 2.07, "magnetic_order": "none"}, "notes_on_the_results": {"notes": ["The valence bands are as high at the zone-boundary point k = (0.5, 0.5, 0.5), to within 0.01 eV."]}, "run_times": {"this_property": ["HSE06 single point with band energies, 2 runs (7 atoms, bands at 3 k-points): 11 s (32 k-points) and 18 s (3×3×3 k-mesh) on 16 vCPUs (Intel Xeon).", "HSE06+SOC single point with band energies (7 atoms, 3×3×3 k-mesh, bands at 3 k-points): 1.9 min on 16 vCPUs (Intel Xeon).", "Together these used 37 vCPU-minutes."]}}